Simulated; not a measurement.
{"formula": "Sr2FeScO5", "space_group": "Cmc2_1", "property": "spontaneous polarisation and its reversal", "method": {"name": "r²SCAN+U (U = 2.5 eV on Fe), by the Berry phase along a path from a relaxed non-polar structure, at 0 K", "program": "The DFT code, with our own scripts for that structure, the path, the branch and the barrier", "known_error": "In our tests on 22 ferroelectric phases, the polarisation at 0 K was typically 28% from the one measured at finite temperature and usually too high, by half or more in all five with barriers under 5 meV per atom. At worst it was 6.6 times the measured one in SrBi₂Ta₂O₉ and 3.5 times in Sn₂P₂S₆, or 1.9 and 2.3 times other published values, which we took up only after seeing those misses. No measurement tests the barrier or the field."}, "notes": ["The polarisation is the change from the reference, a non-polar structure halfway to the reversed crystal, on the one branch that the Berry phase follows over 7 points of a path from there to the crystal, which are interpolated and not relaxed. It is the charge that this route carries, and one that moves other atoms, or turns whole molecules, can give another size or the opposite sign.", "The reference was relaxed with its symmetry held, and is given with its own axes, origin and order of sites.", "The shifts of the crystal's sites run from the reference to the crystal, and are measured from the mean of the O atoms.", "The reference is the top of the path. Another route could be easier.", "The ideal field comes from the path's steepest slope of the energy against the polarisation, with the whole crystal turning over at once. Real crystals switch at far lower fields, by moving the walls between domains, if they don't break down first.", "Of six far references that were found, DFT was given only the two that a learned potential, PET-OMat, chose after relaxing each itself. No value here is the potential's.", "References were sought only in the cell of the crystal's magnetic order. An antipolar order that needs a larger cell wasn't tried, and could lie far lower, even below the crystal.", "The remaining notes are on the crystal's structure and ground state.", "In our tests on oxides, the gap in r²SCAN with a U missed measured ones by 0.5 eV on average, and was about as often too wide as too narrow.", "r²SCAN+U can choose the wrong magnetic order, or give one to a crystal that really has none."], "caution": "Some of these results are doubtful; see the notes after them.", "values": {"spontaneous_polarisation_μC_per_cm2": 43.4, "switching_barrier_upper_bound_meV_per_atom": 91.9, "polar_well_depth_upper_bound_meV_per_atom": 91.9, "ideal_switching_field_upper_bound_MV_per_cm": 42.3, "its_components_along_the_axes_μC_per_cm2": {"c": 43.4}, "quanta_between_branches_μC_per_cm2": {"c": 70.1}, "shifts_along_the_polarisation_Å": {"Sr1": 0.34, "Sr2": 0.17, "Fe": 0.51, "Sc": 0.16, "O1": -0.16, "O2": 0.17, "O3": 0.12, "O4": 0.14, "O5": -0.27}, "reference_band_gap_eV": 1.27, "reference_energy_above_the_crystal_meV_per_atom": 91.9, "reference_structure": {"space_group": "Cmcm", "cell": {"a": 3.307, "b": 14.39, "c": 9.998}, "sites": [["Sr", "8f", 0, 0.3748, 0.0301], ["Fe", "4c", 0, 0.0072, 0.25], ["Sc", "4c", 0, 0.725, 0.25], ["O", "4a", 0, 0, 0], ["O", "4c", 0, 0.5666, 0.25], ["O", "4c", 0, 0.8761, 0.25], ["O", "8f", 0, 0.2129, 0.1178]]}}, "structure": {"cell": {"a": 3.279, "b": 13.932, "c": 10.551}, "sites": [["Sr", "4a", 0, 0.1182, 0], ["Sr", "4a", 0, 0.135, 0.4235], ["Fe", "4a", 0, 0.4924, 0.2361], ["Sc", "4a", 0, 0.2176, 0.7027], ["O", "4a", 0, 0.0567, 0.6726], ["O", "4a", 0, 0.2853, 0.0714], ["O", "4a", 0, 0.2986, 0.3311], ["O", "4a", 0, 0.3712, 0.7008], ["O", "4a", 0, 0.4991, 0.9124]], "relaxed_in": "r²SCAN+U (U = 2.5 eV on Fe)", "starting_structure": "a calculated one from the Alexandria database"}, "ground_state": {"method": "r²SCAN+U", "program": "dft", "energy_above_hull_meV_per_atom": 49, "magnetic_order": "antiferromagnetic"}, "notes_on_the_results": {"notes": ["The path has a gap at every point that was calculated.", "The search went on to far references, which take a large shear, or a shift of over 1.2 Å for some atom or 0.56 Å as a root mean square. Their paths' values are printed only for comparison, since a real crystal may well not switch by so long a route.", "A far one, in space group Pmmm, lies 181 meV per atom above the crystal. Its unrelaxed path's barrier is 202 meV per atom, and it carries 43.4 μC/cm².", "A far one, in space group Pmmm, lies 167 meV per atom above the crystal. Its unrelaxed path's barrier is 669 meV per atom, and it carries 96.9 μC/cm².", "The remaining notes are on the crystal's structure and ground state.", "The crystal's relaxation moved far from the starting structure."]}, "run_times": {"this_property": ["r²SCAN+U relaxation, 6 runs (36 atoms, spin-polarised): from 21 s (24 k-points, 7 steps) to 1.7 min (24 k-points, 15 steps) on 16 vCPUs (AMD EPYC), summing to 5.1 min.", "r²SCAN+U single point, 3 runs (spin-polarised): from 10 s (18 atoms, 160 k-points) to 33 s (36 atoms, 90 k-points) on 16 vCPUs (AMD EPYC), summing to 55 s.", "r²SCAN+U single point with band energies, 6 runs (spin-polarised): from 18 s (18 atoms, 160 k-points, bands at 28 k-points) to 77 s (36 atoms, 90 k-points, bands at 78 k-points) on 16 vCPUs (AMD EPYC), summing to 3.1 min.", "r²SCAN+U single point with Berry-phase polarisation, 37 runs (36 atoms, 48 k-points, spin-polarised): 20 to 39 s each on 16 vCPUs (AMD EPYC), summing to 19 min.", "The learned potential PET-OMat, screening of polarisation-switching paths (36 atoms, 6 paths): 56 s on 4 vCPUs (AMD EPYC).", "Together these used 7.6 vCPU-hours."]}}